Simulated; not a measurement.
{"formula": "Bi14WO24", "space_group": "P1", "property": "elastic stiffness", "method": {"name": "r²SCAN, from the stresses under small strains with the atoms relaxed, at 0 K", "program": "dft", "known_error": "In our tests of r²SCAN on semiconductors and insulators without moments, the bulk modulus was typically 6% from the measured one (167 crystals), and the shear modulus 4%, mostly too high (57)."}, "notes": ["The values leave out spin–orbit coupling.", "The remaining notes are on the crystal's structure and ground state.", "With spin–orbit coupling a gap in r²SCAN is usually too narrow, so it needn't be nearer the real one than the gap without."], "caution": "Some of these results are doubtful; see the notes after them.", "values": {"bulk_modulus_GPa": null, "shear_modulus_GPa": null, "young_modulus_GPa": null, "poisson_ratio": null, "elastically_stable": null, "elastic_constants_GPa": null, "density_g_per_cm3": 8.7}, "structure": {"cell": {"a": 8.773, "b": 8.8, "c": 10.597, "alpha": 114.23, "beta": 114.21, "gamma": 89.84}, "sites": [["Bi", "1a", 0, 0, 0], ["Bi", "1a", 0.0245, 0.4951, 0.3381], ["Bi", "1a", 0.0817, 0.9403, 0.6553], ["Bi", "1a", 0.1195, 0.4359, 0.0056], ["Bi", "1a", 0.2098, 0.872, 0.3162], ["Bi", "1a", 0.2791, 0.3493, 0.6588], ["Bi", "1a", 0.3452, 0.7786, 0.0061], ["Bi", "1a", 0.4249, 0.2823, 0.3375], ["Bi", "1a", 0.4896, 0.7442, 0.6555], ["Bi", "1a", 0.6183, 0.6896, 0.3416], ["Bi", "1a", 0.6874, 0.1558, 0.6603], ["Bi", "1a", 0.7745, 0.6607, -0.0007], ["Bi", "1a", 0.8266, 0.0866, 0.3356], ["Bi", "1a", 0.9086, 0.5609, 0.6925], ["W", "1a", 0.54, 0.1918, 0.9698], ["O", "1a", 0.0141, 0.6211, 0.1609], ["O", "1a", 0.0412, 0.033, 0.4832], ["O", "1a", 0.0638, 0.403, 0.5131], ["O", "1a", 0.1016, 0.8205, 0.8466], ["O", "1a", 0.1576, 0.518, 0.846], ["O", "1a", 0.1776, 0.3402, 0.244], ["O", "1a", 0.2252, 0.7109, 0.4849], ["O", "1a", 0.2555, 0.9786, 0.1557], ["O", "1a", 0.3127, 0.6776, 0.1627], ["O", "1a", 0.3793, 0.222, 0.4908], ["O", "1a", 0.4244, 0.3452, 0.0391], ["O", "1a", 0.4349, 0.5921, 0.7539], ["O", "1a", 0.4428, 0.0998, 0.7641], ["O", "1a", 0.5566, 0.8886, 0.494], ["O", "1a", 0.5527, 0.5485, 0.5], ["O", "1a", 0.5371, 0.0273, 0.0267], ["O", "1a", 0.6703, 0.8464, 0.245], ["O", "1a", 0.7538, 0.2874, 0.0369], ["O", "1a", 0.7362, 0.2216, 0.5088], ["O", "1a", 0.7988, 0.7623, 0.8463], ["O", "1a", 0.8593, 0.4635, 0.8468], ["O", "1a", 0.8854, 0.7263, 0.5078], ["O", "1a", 0.9345, 0.0957, 0.7559], ["O", "1a", 0.9517, 0.9145, 0.154]], "relaxed_in": "r²SCAN", "starting_structure": "a calculated one from the Materials Project"}, "ground_state": {"method": "r²SCAN", "program": "dft", "energy_above_hull_meV_per_atom": 5, "magnetic_order": "none"}, "notes_on_the_results": {"notes": ["A strain of about 1% moves atoms by up to 0.98 Å, too far for the stresses to be taken as linear in it, so there are no reliable elastic constants. The crystal is very soft along that motion, or unstable. Atoms of the site O11, counting that element's sites in the structure's order, move furthest, one of them roughly along [110], under the strain ε₅ = −1.5% (x along a and y in the plane of a and b).", "A linear fit to the stresses all the same gives, in GPa, C₁₁ = 75.1, C₁₂ = 21.4, C₁₃ = 35.7, C₂₂ = 78.6, C₂₃ = 35.9, C₃₃ = 85.6, C₄₄ = 23.6, C₅₅ = 14.6, C₆₆ = 20.5, C₁₄ = 0.1, C₁₅ = 4.1, C₁₆ = −1.7, C₂₄ = −2.1, C₂₅ = −2.8, C₂₆ = 4.6, C₃₄ = −1.7, C₃₅ = −0.6, C₃₆ = −1.2, C₄₅ = 3.9, C₄₆ = −2.7, C₅₆ = 0.7 (atoms relaxed under strains of about 1%, x along a and y in the plane of a and b). Hill's mean of those gives a bulk modulus of 46.7 GPa and a shear modulus of 20.4 GPa. These numbers may be far off, and don't count as results.", "The remaining notes are on the crystal's structure and ground state.", "The crystal's relaxation moved far from the starting structure.", "Learned potentials relaxed some other structures of this formula and put them higher, and DFT didn't calculate them, so one may still be lower.", "The ground state's band edges weren't searched for again with spin–orbit coupling, so its gap with that may be too wide.", "Without spin–orbit coupling, a wide gap in r²SCAN of an oxide of Bi is typically within about 10% of the measured edge of absorption."]}, "run_times": {"this_property": ["r²SCAN relaxation in a fixed cell for the elastic constants, 8 runs (39 atoms, 36 k-points): from 1.8 min (7 steps) to 4.5 min (11 steps) on 16 vCPUs (AMD EPYC), summing to 26 min.", "r²SCAN relaxation in a fixed cell for the elastic constants, 4 runs (39 atoms, 36 k-points): from 8 s (7 steps) to 10 s (8 steps) on one H100 GPU, summing to 37 s.", "Together these used 6.8 vCPU-hours and 37 s of an H100."]}}